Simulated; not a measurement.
{"formula": "CdSiAsP", "space_group": "I2_12_12_1", "property": "point defect", "of": {"defect": "Nb on Si's site"}, "method": {"name": "DD-RSH-CAM supercell at one k-point, with the atoms held where r²SCAN left them after a search in PBEsol, and corrected for its size", "program": "VASP 6.6.1, with our DFT code for the band gap and the permittivities, and pydefect 0.10.1 for the correction", "known_error": "Seventeen donors' levels were 0.19 eV from measured ones on average, but the six deeper than 0.1 eV were 0.4 off and the worst 1.7."}, "notes": ["Charges from +1 to −3 were calculated, in a supercell of 48 atoms whose images lie 10.7 Å apart. There, at one mean-value k-point, away from Γ, VASP relaxed 18 defect structures with PBEsol, and then, with r²SCAN, the best at each charge that the defect held. A relaxation stops, often at its first step in the second functional, once it is predicted to gain under 4 meV more in the first or 8 meV in the second, and that gain is counted. One that runs out of steps may have up to 50 meV left. The size correction (after Kumagai and Oba) uses a static permittivity of 12.6 to 13.2 by axis.", "Where Nb has a partly filled d or f shell, its levels are less sure, since its structures and spins are r²SCAN's, and a hybrid too can misplace such a shell.", "Each charge's spin was chosen in PBEsol, at a k-point that splits degenerate levels, so a higher one may be the true one. Only the nearest neighbours are listed, so longer bonds may be left out.", "The remaining notes are on the crystal's structure and ground state.", "The gap in r²SCAN is typically 20 to 30% too narrow, by our tests."], "structure": {"cell": {"a": 5.766, "b": 5.846, "c": 10.705}, "sites": [["Cd", "4c", 0, 0.25, 0.1173], ["Si", "4c", 0, 0.25, 0.6208], ["As", "4a", 0.2884, 0, 0.25], ["P", "4b", 0.25, 0.5485, 0]], "relaxed_in": "r²SCAN", "starting_structure": "a calculated one, made by putting other elements into a structure from the Materials Project or the Crystallography Open Database and relaxing it with the learned potential PET-OMat"}, "values": {"host_band_gap_eV": 1.84, "stable_charges": [1, 0, -1], "transition_levels": [{"charges": "+1/0", "above_valence_band_eV": 0.61, "below_conduction_band_eV": 1.23}, {"charges": "0/-1", "above_valence_band_eV": 1.42, "below_conduction_band_eV": 0.42}]}, "ground_state": {"method": "r²SCAN", "program": "our DFT code", "energy_above_hull_meV_per_atom": 6, "magnetic_order": "none"}, "notes_on_the_results": {"notes": ["VASP then ran DD-RSH-CAM on three of the defect's structures and on the perfect cell, with the atoms held. Those are the states that were stable in r²SCAN or might become so, and the hybrid hasn't tested any other charge. The valence-band top is the perfect cell's highest level, moved by r²SCAN's step from its k-point to the true top, and the gap of 1.8 eV is DD-RSH-CAM's by our DFT code. DD-RSH-CAM's share of exact exchange falls from 100% at short range to 10% at long range, which is the inverse of the crystal's electronic permittivity, and is half way between at 0.4 Å.", "As the Fermi level rises through the gap, the defect's charge goes from +1 to 0, then −1. (+1/0) lies 0.61 eV above the valence-band top and 1.23 eV below the conduction-band bottom. (0/−1) lies 1.42 eV above the valence-band top and 0.42 eV below the conduction-band bottom.", "Counting from the valence-band top, the study from r²SCAN's energies, in HSE06's gap of 1.8 eV, has (+1/0) at 0.72 eV; (0/−1) at 1.48 eV. That puts (+1/0) 1.13 eV and (0/−1) 0.37 eV below HSE06's conduction-band bottom.", "At a charge of +1, it has 2 P at 2.40 Å and 2 As at 2.47 Å, where Si had 2 P at 2.27 Å and 2 As at 2.35 Å. At a charge of 0, with one unpaired electron and 82% of the atoms' spin on one Nb, it has 2 P at 2.41 Å and 2 As at 2.49 Å, where Si had 2 P at 2.27 Å and 2 As at 2.35 Å. At a charge of −1, with two unpaired electrons and 84% of the atoms' spin on one Nb, it has 2 P at 2.43 Å and 2 As at 2.51 Å, where Si had 2 P at 2.27 Å and 2 As at 2.35 Å."]}, "run_times": {"this_property": ["Our DFT code, r²SCAN DFPT permittivity and Born charges with their ground state (8 atoms, 128 k-points, further k-points of its own for the field's response): 25 s on 16 vCPUs (AMD EPYC).", "Our DFT code, RPA@r²SCAN dielectric matrix at one q-point with its ground state (8 atoms, 4 k-points, 753 empty bands, 150 eV screening cutoff): 13 s on 16 vCPUs (AMD EPYC).", "Our DFT code, DD-RSH-CAM single point (8 atoms, 75 k-points): 42 s on 16 vCPUs (AMD EPYC).", "Our DFT code, DD-RSH-CAM's screened stand-in single point with band energies (8 atoms, 75 k-points, bands at 5 k-points): 74 s on 16 vCPUs (AMD EPYC).", "Our DFT code, r²SCAN single point (8 atoms, 72 k-points): 8 s on 4 vCPUs (AMD EPYC).", "Our DFT code, HSE06 single point with band energies (8 atoms, 75 k-points, bands at 5 k-points): 75 s on 16 vCPUs (AMD EPYC).", "Our DFT code, r²SCAN single point with band energies (8 atoms, 5×5×5 k-mesh, bands at 4 k-points): 13 s on 4 vCPUs (AMD EPYC).", "Our DFT code, r²SCAN DFPT Γ-point phonons, permittivity and Born charges with their ground state (8 atoms, 128 k-points, further k-points of its own for the field's response): 43 s on 16 vCPUs (AMD EPYC).", "pydefect, finite-size charge corrections, 22 runs: 1 to 3 s each on 4 vCPUs, summing to 44 s.", "Its runs, timed or not, include those on the perfect crystal, and the semilocal search for the defect's structures."]}}